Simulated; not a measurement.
{"material": "amorphous Al₅₀Hf₅₀ oxide", "family": "amorphous high-κ oxides", "design": {"base": "Al", "second": "Hf", "second_percent": 50, "third": null, "third_percent": 0, "fourth": null, "fourth_percent": 0, "nitrogen": 0}, "nominal_atomic_percent": {"Al": 18.18, "Hf": 18.18, "O": 63.64}, "method": "One cell of this glass, which learned potentials quenched from the melt and DFT then relaxed. One cell's values scatter about the glass's. Springs kept the hot anions from pairing. So fast a quench leaves more disorder than a real glass has, and the composition may really crystallise or unmix. VASP then calculated the cells in r²SCAN+rVV10 at one k-point, without spin. A cell counts as relaxed if no force is over 0.15 eV/Å. A learned potential proposes how the ions follow a strain or a field, and directions in which it slides are pinned. That can leave one cell's modulus a fifth too high. The moduli are Voigt's averages, an upper bound. Neighbours are counted within 1.32 times the cation's usual distance to its three nearest anions, and their means are over the cations. The mean bond length averages each kind of bond's median. The formation energy is from the elements' crystals and molecules, whose runs had their own cutoff and k-meshes, with no correction. The electrons' responses are plain r²SCAN's. The spectrum is of independent electrons on a finer mesh, with the empty bands raised by HSE06's shift. Tauc's line is fitted where α is 30,000 to 200,000 per cm, and no gap is given where it ends well below the cells' lowest transitions. The index is at 633 nm, from ε∞ in a finite field, with that spectrum's dispersion.", "check_against_measurements": {"summary": "Against measurements on dense films and bulk glasses of oxides and oxynitrides, this method's mean error, and its root-mean-square error in a change, were: density 1% low and 5% (45 cases); Young's modulus 18% low and 21% (29 cases); index 1% high and 3% (34 cases); dielectric constant κ 3% low and 37% (76 cases); Tauc gap 13% low and 23% (31 cases, and 1 with no value). Over amorphous materials of all sorts, they were 1% high and 2% for 50 bond lengths, and 1% high and 13% for 53 coordination numbers. No formation energy or thermal conductivity was compared.", "properties": {"density": {"bar": "met", "least_change_taken_as_resolved": "12%"}, "Young's modulus": {"bar": "missed, with an error in a change of 21% (23% among films), against a bar of 11% and 64% for predicting no change", "least_change_taken_as_resolved": "26%"}, "refractive index": {"bar": "missed, with an error in a change of 4.1% among films, against a bar of 3.5% and 19% for predicting no change", "least_change_taken_as_resolved": "7%"}, "dielectric constant κ": {"bar": "missed, with an error in a change of 37% (45% among films), against a bar of 15% and 90% for predicting no change", "least_change_taken_as_resolved": "57%"}, "Tauc gap": {"bar": "missed, with an error in a change of 23%, against a bar of 9% and 39% for predicting no change", "least_change_taken_as_resolved": "26%"}, "mean bond length": {"bar": "missed, with an error in a change of 2.7% among films, against a bar of 2% and 22% for predicting no change", "least_change_taken_as_resolved": "4%"}, "mean coordination number": {"bar": "missed, with an error in a change of 13% (15% among films), against a bar of 10% and 69% for predicting no change", "least_change_taken_as_resolved": "17%"}}}, "atoms_in_the_cell": {"Al": 18, "Hf": 18, "O": 63}, "density_g_per_cm3": 6.979, "youngs_modulus_gpa": 178.585, "mean_coordination": 5.556, "mean_bond_length_angstrom": 1.974, "formation_energy_ev_per_atom": -3.506, "static_dielectric_constant": 15.056, "refractive_index": 1.931, "tauc_gap_ev": 5.657, "bulk_modulus_gpa": 143.07, "shear_modulus_gpa": 69.114, "electronic_dielectric_constant": 3.643, "hse06_gap_between_levels_at_gamma_ev": 5.645, "failures": [], "structure_from_the_learned_potential": {"cubic_cell_side_angstrom": 10.399, "positions_angstrom": {"Al": [[5.21, 0.885, 0.654], [0.375, 0.465, 9.669], [3.796, 2.41, 9.164], [1.468, 1.945, 7.115], [6.632, 8.411, 0.218], [2.067, 5.687, 5.949], [6.477, 10.311, 5.641], [6.263, 7.89, 3.275], [2.562, 3.045, 4.47], [8.363, 2.226, 4.789], [4.876, 5.297, 9.099], [8.028, 1.817, 9.855], [9.74, 6.852, 7.42], [9.086, 3.089, 7.239], [4.246, 8.248, 5.31], [0.737, 0.798, 4.123], [4.726, 9.819, 8.318], [9.504, 8.397, 2.779]], "Hf": [[2.182, 2.873, 1.272], [1.958, 9.599, 1.509], [2.381, 7.482, 8.409], [9.511, 10.016, 7.165], [4.165, 6.38, 1.463], [6.114, 3.434, 1.719], [1.201, 5.786, 2.421], [9.359, 3.327, 2.168], [0.968, 4.658, 9.146], [7.738, 0.363, 2.354], [9.735, 7.915, 10.319], [7.703, 5.172, 9.688], [8.867, 5.731, 4.833], [4.849, 2.782, 6.484], [4.136, 0.405, 3.487], [6.693, 7.727, 7.301], [5.289, 5.436, 4.609], [1.181, 8.29, 5.079]], "O": [[1.392, 2.058, 5.35], [9.056, 0.569, 9.115], [6.001, 1.28, 6.657], [7.839, 7.091, 0.068], [2.658, 5.024, 1.211], [8.749, 3.813, 5.649], [4.081, 2.095, 4.611], [0.222, 10.092, 5.436], [0.955, 6.714, 9.635], [5.612, 5.0, 0.3], [2.527, 7.629, 1.703], [5.526, 9.4, 4.254], [2.971, 9.377, 4.565], [3.169, 9.181, 8.578], [1.832, 6.412, 4.174], [4.106, 2.482, 0.825], [0.384, 3.263, 7.732], [5.762, 1.335, 2.419], [7.408, 0.787, 4.383], [0.327, 4.017, 0.748], [7.058, 6.323, 3.939], [3.85, 6.612, 9.656], [8.961, 8.263, 8.421], [9.866, 4.95, 3.259], [8.174, 3.244, 8.766], [8.217, 6.63, 6.532], [2.808, 7.392, 6.246], [6.093, 4.086, 5.735], [2.274, 5.418, 7.771], [8.922, 1.5, 6.468], [4.626, 0.833, 9.342], [2.288, 3.216, 9.625], [7.925, 4.285, 1.067], [7.779, 8.832, 3.114], [4.545, 7.175, 3.673], [7.714, 9.325, 6.425], [6.442, 2.191, 0.09], [6.362, 5.947, 8.393], [1.709, 3.686, 3.091], [9.151, 9.372, 1.225], [3.269, 4.437, 5.39], [3.166, 2.019, 7.464], [7.58, 3.146, 3.253], [6.623, 10.086, 0.761], [0.561, 8.209, 7.095], [3.9, 10.174, 1.532], [5.129, 9.288, 6.657], [9.786, 7.555, 4.34], [4.769, 3.701, 8.396], [5.74, 7.697, 1.546], [0.249, 5.831, 6.155], [0.856, 0.569, 7.983], [0.939, 9.233, 10.151], [4.888, 4.715, 2.747], [10.192, 7.08, 1.731], [0.637, 9.455, 3.091], [5.363, 6.926, 6.039], [2.2, 1.09, 2.986], [1.268, 1.146, 0.609], [5.992, 8.706, 8.998], [9.437, 5.544, 8.698], [8.778, 1.672, 1.081], [9.707, 1.733, 3.562]]}}, "structure_relaxed_by_dft": {"cubic_cell_side_angstrom": 10.384, "positions_angstrom": {"Al": [[5.205, 0.877, 0.655], [0.368, 0.452, 9.667], [3.794, 2.407, 9.151], [1.465, 1.943, 7.112], [6.609, 8.399, 0.206], [2.07, 5.689, 5.956], [6.474, 10.29, 5.624], [6.255, 7.871, 3.26], [2.574, 3.054, 4.485], [8.348, 2.227, 4.781], [4.848, 5.311, 9.08], [8.011, 1.812, 9.832], [9.714, 6.831, 7.407], [9.079, 3.089, 7.226], [4.24, 8.227, 5.293], [0.738, 0.8, 4.128], [4.728, 9.829, 8.277], [9.491, 8.382, 2.777]], "Hf": [[2.188, 2.856, 1.282], [1.945, 9.59, 1.514], [2.343, 7.509, 8.415], [9.493, 9.994, 7.161], [4.15, 6.368, 1.456], [6.09, 3.422, 1.713], [1.199, 5.776, 2.403], [9.325, 3.332, 2.162], [0.968, 4.652, 9.159], [7.743, 0.365, 2.346], [9.728, 7.89, 10.306], [7.67, 5.169, 9.669], [8.853, 5.723, 4.817], [4.859, 2.777, 6.48], [4.135, 0.4, 3.485], [6.685, 7.725, 7.283], [5.273, 5.419, 4.6], [1.179, 8.269, 5.073]], "O": [[1.396, 2.062, 5.344], [9.032, 0.551, 9.101], [5.992, 1.254, 6.674], [7.82, 7.087, 0.067], [2.652, 5.009, 1.174], [8.744, 3.811, 5.639], [4.083, 2.095, 4.608], [0.242, 10.08, 5.447], [0.954, 6.687, 9.674], [5.593, 4.996, 0.291], [2.498, 7.607, 1.708], [5.526, 9.376, 4.234], [2.973, 9.361, 4.55], [3.168, 9.197, 8.515], [1.835, 6.388, 4.168], [4.112, 2.482, 0.83], [0.389, 3.267, 7.721], [5.759, 1.33, 2.414], [7.396, 0.786, 4.373], [0.334, 4.01, 0.768], [7.05, 6.308, 3.919], [3.842, 6.637, 9.648], [8.924, 8.244, 8.407], [9.874, 4.931, 3.264], [8.168, 3.242, 8.751], [8.198, 6.61, 6.517], [2.805, 7.391, 6.242], [6.105, 4.072, 5.717], [2.264, 5.438, 7.785], [8.908, 1.499, 6.456], [4.613, 0.832, 9.336], [2.276, 3.182, 9.616], [7.901, 4.279, 1.058], [7.769, 8.813, 3.089], [4.532, 7.16, 3.663], [7.718, 9.298, 6.381], [6.434, 2.189, 0.086], [6.338, 5.956, 8.378], [1.755, 3.693, 3.092], [9.183, 9.379, 1.225], [3.281, 4.439, 5.409], [3.169, 2.014, 7.443], [7.558, 3.146, 3.254], [6.62, 10.071, 0.758], [0.554, 8.194, 7.107], [3.889, 10.158, 1.525], [5.132, 9.266, 6.625], [9.762, 7.547, 4.338], [4.76, 3.708, 8.383], [5.725, 7.684, 1.535], [0.255, 5.839, 6.141], [0.849, 0.575, 7.982], [0.962, 9.197, 10.109], [4.863, 4.704, 2.737], [10.139, 7.052, 1.737], [0.641, 9.426, 3.108], [5.354, 6.908, 6.016], [2.198, 1.073, 2.986], [1.25, 1.129, 0.629], [5.983, 8.712, 8.972], [9.424, 5.54, 8.698], [8.766, 1.674, 1.066], [9.689, 1.727, 3.551]]}}, "run_times": ["melt and quench on the learned potential PET-MAD-S 1.6 (with VASP's single points, to correct its pressure), 6 runs (99 atoms): 3,364 to 6,423 s each on 4 vCPUs (AMD EPYC, Intel Xeon).", "r²SCAN+rVV10 relaxation in VASP, 6 runs (99 atoms): 219 to 414 s each on 16 vCPUs (AMD EPYC, Intel Xeon).", "r²SCAN response to a field in VASP, 4 runs (99 atoms): 849 to 1,411 s each on 16 vCPUs (AMD EPYC, Intel Xeon).", "r²SCAN+rVV10 force constants in VASP, 4 runs (99 atoms): 440 to 709 s each on 16 vCPUs (AMD EPYC, Intel Xeon).", "r²SCAN+rVV10 elastic constants in VASP, 6 runs (99 atoms): 733 to 1,161 s each on 16 vCPUs (AMD EPYC).", "HSE06 levels in VASP, 4 runs (99 atoms): 111 to 274 s each on 16 vCPUs (AMD EPYC, Intel Xeon).", "r²SCAN optical spectrum in VASP, 4 runs (99 atoms): 418 to 711 s each on 16 vCPUs (AMD EPYC, Intel Xeon)."]}